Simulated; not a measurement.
{"formula": "C4H12BN", "space_group": "P-1", "property": "refractive index and optical absorption", "method": {"name": "r²SCAN+rVV10 by independent particles, moved to HSE06's gap, without excitons, local fields, phonons or spin–orbit coupling", "program": "dft", "known_error": "In our tests on three crystals of molecules or rare-gas atoms the refractive index was 6 to 9% too high, partly because their relaxed cells are denser than the measured ones."}, "notes": ["The onsets rest on HSE06's gap, which is too narrow in such crystals, and leave out excitons, which lower a real edge and so take back much of that error, or reverse it. In our two tests, that gap lay 0.3 and 0.4 eV above the measured edge of absorption.", "Coordinates of k are in the reciprocal axes of the conventional cell.", "The remaining notes are on the crystal's structure and ground state.", "In a crystal of molecules, the gap in r²SCAN+rVV10 was typically 35 to 45% narrower than by G₀W₀ in our tests."], "values": {"refractive_index_at_long_wavelengths": 1.61, "electronic_permittivity": 2.61, "refractive_index_at_589_nm": 1.63, "refractive_index_at_589_nm_by_polarisation": {"at 33° from a": 1.61, "at 36° from c": 1.63, "at 43° from b": 1.64}, "birefringence_at_long_wavelengths": 0.034, "birefringence_at_589_nm": 0.037, "abbe_number": 63, "onset_of_direct_absorption_at_1_per_μm_eV": 7.17, "onset_above_band_gap_eV": 0.32, "onset_of_direct_absorption_at_10_per_μm_eV": 7.65, "direct_absorption_at_589_nm_per_μm": 0, "efficiency_of_an_ideal_solar_cell_0.5_μm_thick_by_direct_absorption_percent": 0.0}, "structure": {"cell": {"a": 5.178, "b": 5.47, "c": 9.651, "alpha": 80.46, "beta": 85.75, "gamma": 73.31}, "sites": [["C", "2i", 0.0764, 0.2612, 0.3709], ["C", "2i", 0.201, 0.0501, 0.2818], ["C", "2i", 0.2285, 0.6319, 0.6444], ["C", "2i", 0.2987, 0.5249, 0.7981], ["H", "2i", 0.1125, 0.8889, 0.3106], ["H", "2i", 0.1287, 0.183, 0.4803], ["H", "2i", 0.1714, 0.4183, 0.3404], ["H", "2i", 0.1886, 0.6567, 0.0251], ["H", "2i", 0.2273, 0.0025, 0.0722], ["H", "2i", 0.2388, 0.2889, 0.0963], ["H", "2i", 0.2243, 0.3538, 0.8288], ["H", "2i", 0.2645, 0.9242, 0.8716], ["H", "2i", 0.3072, 0.4854, 0.5755], ["H", "2i", 0.3227, 0.7879, 0.6069], ["H", "2i", 0.4189, 0.9763, 0.2941], ["H", "2i", 0.5179, 0.4542, 0.8081], ["B", "2i", 0.172, 0.7383, 0.8993], ["N", "2i", 0.1452, 0.1476, 0.1306]], "relaxed_in": "r²SCAN+rVV10", "starting_structure": "a measured one from the Crystallography Open Database"}, "ground_state": {"method": "r²SCAN+rVV10", "program": "dft", "energy_above_hull_meV_per_atom": 164, "magnetic_order": "none"}, "notes_on_the_results": {"notes": ["Every transition is moved up by 1.04 eV, which makes the least direct gap 7.14 eV, as in HSE06. The band gap in HSE06 is 6.85 eV, and without phonons nothing is absorbed between the two. The calculated cell is nearly 2 copies of a smaller one, whose bands it folds together, so the least direct gap here may be an indirect gap of that smaller cell.", "The transition across r²SCAN+rVV10's least direct gap, at a point near k = (−0.07, 0.04, 0.16) in this cell's folded zone, is weak: its Kane energy 2|p|²/m is 0.13 eV, as a mean over polarisations. The first transition at that point whose mean Kane energy is 1 eV or more lies 1.47 eV higher.", "Some polarisation reaches 1 per μm at 7.14 eV, and at 7.54 eV all of them do, a spread of 0.40 eV. The first polarisation lies nearly perpendicular to the ab plane and the last at 33° from a, 86° apart.", "Up to 14 eV, the mean ε₂, smoothed by 0.1 eV, has a peak of 3.9 at 12.5 eV.", "The remaining notes are on the crystal's structure and ground state.", "Its volume ends 8% smaller than in the measured structure from which it began. The calculation leaves out thermal and zero-point expansion."]}, "run_times": {"this_property": ["HSE06 single point with band energies (36 atoms, 24 k-points, bands at 7 k-points): 13 s on 16 vCPUs (AMD EPYC).", "r²SCAN+rVV10 single point with independent-particle optics (36 atoms, 80 k-points, 113 bands, k·p interpolation between the k-points): 23 s on 16 vCPUs (AMD EPYC).", "r²SCAN+rVV10 single point with independent-particle optics (36 atoms, 80 k-points, 1 k-point for the optics, 56 empty bands): 13 s on 16 vCPUs (AMD EPYC).", "Together these used 13 vCPU-minutes."]}}